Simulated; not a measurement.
{"material": "α-In₂Se₃-type In₂S₃ (fourfold side down) on α-In₂Se₃-type In₂S₃ (fourfold side up), antiparallel, at +4% biaxial strain", "series": ["α-In₂Se₃-type In₂S₃ (fourfold side down) on α-In₂Se₃-type In₂S₃ (fourfold side up), antiparallel: the biaxial strain changes"], "method": "Plane-wave PAW DFT in VASP, with static nuclei and a dipole correction, for a free-standing stack. It's relaxed in r²SCAN+rVV10 at 380 eV and 12×12 k-points, and again in each of rev-vdW-DF2, optB86b-vdW and LDA, on that method's own lattice. The lattice is the lone layer's, with the stated strain (positive is tensile). HSE06-D3(BJ) gives single points on the r²SCAN+rVV10 structures, at 350 eV and 6×6 k-points. Levels are generalised Kohn–Sham ones, on the mesh and the lines of symmetry, or for HSE06 on its mesh and at the main method's edges and valleys. Spin–orbit coupling is left out unless it's named, and starts with spin were tried in r²SCAN+rVV10. Each layer's type of structure is assumed, and it may never have been made in that form. The whole upper layer is shifted along the cell's long diagonal, and at each shift only its mean place in the plane is held. Each stacking keeps its symmetry, which in the hollows is threefold. Barriers and stresses are read from a Fourier series through those energies and slopes. Real bilayers switch by moving their walls, so the barrier gives no coercive field. The FFT grids are set by hand, so that compared runs share them, and VASP warns wherever one is under its accurate size.", "definitions": "In the eclipsed stacking the facing anions lie over each other, and the hollow ones are a third and two thirds of the cell's long diagonal from it. A stacking's letters are its planes' sites from the bottom, with capitals for the anions and a space between layers. Two layers are parallel if the sites run the same way from the first plane of each to its second. The binding energy is against the layers alone on the same lattice, per area of one interface, and a spacing is between the facing planes of atoms. The potential's step is the electrostatic potential in the vacuum above less that below, and so is positive where the dipole points up. An electron's vacuum level is that much higher below than above. The polarisation is the dipole per area, which is ε₀ times the step. The moved electrons are those that cross the middle of a gap as the layers are put together.", "known_errors": ["Against measurements, r²SCAN+rVV10's mean absolute error, as a share of their mean, is 16% for the steps of BN's and four dichalcogenides' parallel stacks of 2 to 6 layers (chiefly Wang et al., arXiv:2108.07659, and Cao et al., arXiv:2407.20303; 14 values, mostly too low; 18% in changes between like cases, with 13 of 16 the right way; mark met); 2.8% for a BN bilayer's steps up to 1.7 GPa (arXiv:2609.30491; 5 values, mostly too high; 13% in changes between like cases, with 10 of 10 the right way; mark met); 6% for the splittings at K between the layers of WSe₂ (2 values; 36% in changes between like cases, with 1 of 1 the right way; mark met); 7% for bilayers' shear modes (10 values, mostly too low; 29% in changes between like cases, with 4 of 4 the right way; mark met); 6% for their breathing modes (7 values, mostly too low; 48% in changes between like cases, with 5 of 5 the right way; mark met); 51% for a shear wall's width in WS₂ (Weston et al., arXiv:1911.12664, who don't define it; 1 value, too high; mark missed); 0.3% for hexagonal layers' lattice constants, against their bulk crystals' (11 values, mostly too high; 2.2% in changes between like cases, with 53 of 53 the right way; mark met); 1.6% for the distances between layers' middles, against their bulk crystals' (13 values, mostly too high; 3.4% in changes between like cases, with 67 of 67 the right way; mark met). The marks are our own, and were set beforehand.", "Barriers and binding energies weren't checked against measurements. In an early sample of these bilayers, the bridge's energy differs from the RPA's by 6% (40 cases, and 30% at worst) in r²SCAN+rVV10, and by 77% (40 cases, mostly above, and 124% at worst) in HSE06-D3(BJ). Neither the RPA nor HSE06-D3(BJ) has its own spacings, on which that energy depends steeply.", "The LDA has no long-range dispersion. Its binding energies in an early sample of bilayers differ from r²SCAN+rVV10's by 34% (144 cases, mostly below, and 50% at worst).", "In an early sample, Quantum ESPRESSO differs from VASP by 7% (47 cases, mostly below, and at worst −9.9 against +1.9 mV) in the step, and 11% (56 cases, mostly below, and 18% at worst) in the bridge's energy. Each such percentage is the sum of the differences' sizes over the sum of the values'. A later case can differ by more than the sample's worst.", "A Janus layer's own step differs between the codes through Quantum ESPRESSO's potentials, which were made for PBE. In one MoSSe layer its step is 11% under VASP's with PseudoDojo's and 5% over with SG15's, while harder potentials move VASP's by under 2%.", "Band edges and gaps weren't checked against measurements. These methods' gaps, HSE06's included, are usually under a free layer's quasiparticle gap.", "Sliding needn't be the easiest way out of a hollow, since a layer of this type can also change into its β form. "], "layers_from_the_bottom": [{"layer": "α-In₂Se₃-type In₂S₃ (fourfold side up)", "structure": "of α-In₂Se₃'s type", "r²SCAN+rVV10": {"own_lattice_constant_A": 3.868, "strain_percent": 4.0, "size_of_its_own_step_V": 1.552}}, {"layer": "α-In₂Se₃-type In₂S₃ (fourfold side down)", "structure": "of α-In₂Se₃'s type", "r²SCAN+rVV10": {"own_lattice_constant_A": 3.868, "strain_percent": 4.0, "size_of_its_own_step_V": 1.552}}], "symmetry": "The two hollow stackings are each other's mirror images, with the same energy and opposite dipoles. So only the first is listed, and the bridge and the eclipsed stacking have no vertical dipole.", "lattice_constant_A": {"r²SCAN+rVV10": 4.022, "rev-vdW-DF2": 4.046, "optB86b-vdW": 4.038, "LDA": 3.977}, "binding_energy_in_the_lower_hollow_meV_per_A2": {"r²SCAN+rVV10": 15.8, "LDA": 10.72}, "stackings": {"first hollow": {"sites": "AcBbA BcCaB", "spacing_A": {"r²SCAN+rVV10": 2.931, "rev-vdW-DF2": 2.864, "optB86b-vdW": 2.861, "LDA": 2.718}, "potential's_step_mV": {"r²SCAN+rVV10": 67.9, "rev-vdW-DF2": 58.4, "optB86b-vdW": 58.0, "LDA": 69.8, "HSE06-D3(BJ)": 73.3}, "upward_force_left_on_the_upper_layer_eV_per_A_per_cell": {"HSE06-D3(BJ)": -0.067}, "electrons_moved_up_1e12_per_cm2": {"r²SCAN+rVV10": [-0.84]}, "rise_of_the_mean_potential_at_the_atoms_between_the_layers_mV": {"r²SCAN+rVV10": 66.6, "rev-vdW-DF2": 57.5, "rev-vdW-DF2 with spin–orbit coupling": 57.2, "optB86b-vdW": 57.3, "LDA": 67.7, "HSE06": 71.8}, "shear_mode_of_rigid_layers_per_cm": {"r²SCAN+rVV10": 17.4, "rev-vdW-DF2": 17.1, "optB86b-vdW": 17.3, "LDA": 18.9}, "breathing_mode_of_rigid_layers_per_cm": {"r²SCAN+rVV10": 26.5, "rev-vdW-DF2": 26.1, "optB86b-vdW": 26.3, "LDA": 27.8}, "gap_eV": {"r²SCAN+rVV10": 1.057, "rev-vdW-DF2": 0.642, "rev-vdW-DF2 with spin–orbit coupling": 0.637, "optB86b-vdW": 0.687, "LDA": 0.679, "HSE06": 1.556}, "valence_and_conduction_edges_against_the_vacuum_above_eV": {"r²SCAN+rVV10": [-7.355, -6.298], "rev-vdW-DF2": [-7.162, -6.52], "rev-vdW-DF2 with spin–orbit coupling": [-7.156, -6.519], "optB86b-vdW": [-7.143, -6.456], "LDA": [-7.187, -6.508], "HSE06": [-7.748, -6.193]}, "their_places": {"r²SCAN+rVV10": ["K, with 100% and 0% on the layers from the bottom", "Γ, with 42% and 58% on the layers from the bottom"], "rev-vdW-DF2 with spin–orbit coupling": ["K, with 100% and 0% on the layers from the bottom", "Γ, with 43% and 57% on the layers from the bottom"], "HSE06": ["K, with 100% and 0% on the layers from the bottom", "Γ, with 43% and 57% on the layers from the bottom"]}}, "bridge": {"sites": "midway between the hollows", "energy_over_the_first_hollow_meV_per_cell": {"r²SCAN+rVV10": 28.97, "LDA": 31.48, "HSE06-D3(BJ)": 38.71}, "spacing_A": {"r²SCAN+rVV10": 3.109, "LDA": 2.913}, "upward_force_left_on_the_upper_layer_eV_per_A_per_cell": {"HSE06-D3(BJ)": -0.065}}, "eclipsed": {"sites": "AcBbA AbBcA", "energy_over_the_first_hollow_meV_per_cell": {"r²SCAN+rVV10": 115.22, "optB86b-vdW": 118.86, "LDA": 106.86, "HSE06-D3(BJ)": 161.13}, "spacing_A": {"r²SCAN+rVV10": 3.853, "rev-vdW-DF2": 3.761, "optB86b-vdW": 3.74, "LDA": 3.72}, "upward_force_left_on_the_upper_layer_eV_per_A_per_cell": {"HSE06-D3(BJ)": -0.063}}}, "sliding_between_the_hollows": {"change_in_the_step_from_the_first_to_the_second_mV": {"r²SCAN+rVV10": -135.8, "rev-vdW-DF2": -116.8, "optB86b-vdW": -115.9, "LDA": -139.5, "HSE06-D3(BJ)": -146.5}, "half_the_change_in_polarisation_pC_per_m": {"r²SCAN+rVV10": 0.601, "rev-vdW-DF2": 0.517, "optB86b-vdW": 0.513, "LDA": 0.618, "HSE06-D3(BJ)": 0.649}, "methods_agree_on_that_change's_sign": "yes", "barrier_from_the_lower_hollow_meV_per_cell": {"r²SCAN+rVV10": 28.97, "LDA": 31.48}, "barrier_from_the_lower_hollow_meV_per_A2": {"r²SCAN+rVV10": 2.068, "LDA": 2.298}, "largest_shear_stress_out_of_the_lower_hollow_MPa": {"r²SCAN+rVV10": 451.0, "optB86b-vdW": 443.0, "LDA": 504.0}}, "lone_wall_between_opposite_domains": {"model": "These are worked out from each method's sliding curve and the layer's stiffness, by the continuum Frenkel–Kontorova model of two flat sheets that share the strain, and not from a cell with a wall in it. A shear wall runs along the slip, and a tensile one across it. The width is the slip over its steepest gradient.", "layer's_C11_and_C12_N_per_m": {"r²SCAN+rVV10": [66.6, 25.4], "rev-vdW-DF2": [58.8, 21.2], "optB86b-vdW": [59.5, 21.6], "LDA": [64.5, 23.3]}, "shear_wall's_energy_eV_per_nm": {"r²SCAN+rVV10": 0.765, "rev-vdW-DF2": 0.72, "optB86b-vdW": 0.728, "LDA": 0.806}, "shear_wall's_width_nm": {"r²SCAN+rVV10": 2.89, "rev-vdW-DF2": 2.85, "optB86b-vdW": 2.81, "LDA": 2.71}, "tensile_wall's_energy_eV_per_nm": {"r²SCAN+rVV10": 1.377, "rev-vdW-DF2": 1.272, "optB86b-vdW": 1.289, "LDA": 1.426}, "tensile_wall's_width_nm": {"r²SCAN+rVV10": 5.2, "rev-vdW-DF2": 5.04, "optB86b-vdW": 4.98, "LDA": 4.8}}, "r²SCAN+rVV10_along_the_long_diagonal": {"shift_from_the_eclipsed_stacking_A": [0.0, 1.161, 2.322, 2.903, 3.483], "energy_meV_per_cell": [115.22, 68.69, 0.0, 14.57, 28.97], "spacing_A": [3.853, 3.257, 2.931, 3.0, 3.109], "potential's_step_mV": [0.0, -2.8, 67.9, 50.0, 0.0]}, "r²SCAN+rVV10_structure_in_the_first_hollow": {"cell_A": [[3.4834, -2.0112, 0.0], [3.4834, 2.0112, 0.0], [0.0, 0.0, 30.0]], "fractional_positions": {"S": "0.0000 0.0000 0.2463; 0.3333 0.3333 0.3366; 0.0000 0.0000 0.4511; 0.3333 0.3333 0.5488; 0.6667 0.6667 0.6634; 0.3333 0.3333 0.7538", "In": "0.6667 0.6667 0.2839; 0.3333 0.3333 0.4163; 0.6667 0.6667 0.5837; 0.0000 0.0000 0.7161"}}, "run_times": ["r²SCAN+rVV10 relaxation in VASP, 4 runs (5 atoms): 184 to 305 s each on 8 vCPUs (AMD EPYC).", "r²SCAN+rVV10 relaxation in VASP, 4 runs (5 to 10 atoms): 428 to 811 s each on 16 vCPUs (AMD EPYC).", "r²SCAN+rVV10 relaxation in VASP, 5 runs (10 atoms): 762 to 2,432 s each on 32 vCPUs (AMD EPYC, Intel Xeon).", "r²SCAN+rVV10 single point and bands in VASP (10 atoms): 489 s on 32 vCPUs (AMD EPYC).", "r²SCAN+rVV10 single points in VASP (10 atoms): 1,128 s on 16 vCPUs (AMD EPYC).", "rev-vdW-DF2 relaxation in VASP, 7 runs (5 to 10 atoms): 62 to 424 s each on 8 vCPUs (AMD EPYC, Intel Xeon).", "rev-vdW-DF2 relaxation in VASP, 3 runs (10 atoms): 322 to 1,046 s each on 16 vCPUs (AMD EPYC, Intel Xeon).", "rev-vdW-DF2 single point and bands in VASP (10 atoms): 187 s on 16 vCPUs (AMD EPYC).", "rev-vdW-DF2 single point and bands with spin–orbit coupling in VASP (10 atoms): 677 s on 32 vCPUs (AMD EPYC).", "rev-vdW-DF2 single points in VASP (10 atoms): 941 s on 8 vCPUs (AMD EPYC).", "optB86b-vdW relaxation in VASP, 7 runs (5 to 10 atoms): 90 to 583 s each on 8 vCPUs (AMD EPYC, Intel Xeon).", "optB86b-vdW relaxation in VASP, 3 runs (10 atoms): 407 to 1,712 s each on 16 vCPUs (AMD EPYC).", "optB86b-vdW single point and bands in VASP (10 atoms): 190 s on 16 vCPUs (AMD EPYC).", "optB86b-vdW single points in VASP (10 atoms): 504 s on 8 vCPUs (AMD EPYC).", "LDA relaxation in VASP, 7 runs (5 to 10 atoms): 60 to 325 s each on 8 vCPUs (AMD EPYC, Intel Xeon).", "LDA relaxation in VASP, 3 runs (10 atoms): 454 to 1,157 s each on 16 vCPUs (AMD EPYC).", "LDA single point and bands in VASP (10 atoms): 168 s on 16 vCPUs (AMD EPYC).", "LDA single points in VASP (10 atoms): 609 s on 8 vCPUs (AMD EPYC).", "HSE06-D3(BJ) single point in VASP, 3 runs (10 atoms): 1,139 to 2,901 s each on 32 vCPUs (AMD EPYC).", "r²SCAN+rVV10 single points with spin in VASP (10 atoms): 839 s on 16 vCPUs (AMD EPYC).", "r²SCAN+rVV10 single points of the layers, together and alone, in VASP (10 atoms): 302 s on 16 vCPUs (AMD EPYC)."]}